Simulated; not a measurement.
{"formula": "Mg3Ag2Bi", "space_group": "P4/mmm", "property": "Bader charges", "method": {"name": "r²SCAN, with Bader's analysis of the density", "program": "our DFT code", "known_error": "In our tests on over 100 crystals, our DFT code's and VASP's mean charges of an element differed by 0.01 e in the median, and by about 0.3 e at most, in perchlorates, where our DFT code's match a calculation with all the electrons."}, "notes": ["Sites are numbered by element in the order of the structure's list, and are given only where an element's atoms differ by 0.05 e or more.", "A Bader charge is not an oxidation state: in a salt it's usually smaller, and in an alloy it also counts how the atoms share the space.", "Our own script averages the atoms' charges, and gives any maximum of the density on a bond between two like atoms of a non-metal or metalloid to those atoms.", "Electrons between the atoms, as in an electride, count as an atom's unless the density has a maximum there.", "The values leave out spin–orbit coupling."], "structure": {"cell": {"a": 3.358, "c": 11.162}, "sites": [["Mg", "1a", 0, 0, 0], ["Mg", "2g", 0, 0, 0.2882], ["Ag", "2h", 0.5, 0.5, 0.1421], ["Bi", "1d", 0.5, 0.5, 0.5]], "relaxed_in": "r²SCAN", "starting_structure": "a calculated one from the Alexandria database"}, "values": {"mean_charges_e": {"Mg": 1.51, "Ag": -1.75, "Bi": -1.04}, "charges_of_unlike_sites_e": {"Mg1": 1.56, "Mg2": 1.49}, "mean_basin_volumes_Å3": {"Mg": 7.2, "Ag": 32.3, "Bi": 39.8}}, "ground_state": {"method": "r²SCAN", "program": "our DFT code", "energy_above_hull_meV_per_atom": 98, "magnetic_order": "none"}, "run_times": {"this_property": ["Our DFT code, r²SCAN single point with Bader charges (6 atoms, 726 k-points): 21 s on 4 vCPUs (Intel Xeon)."]}}